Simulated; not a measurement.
{"formula": "NaCa2Si3O8(OH)", "space_group": "P-1", "property": "point defect", "of": {"defect": "Na on Ca's site", "site": ["Ca", "2i", 0.3588, 0.4159, 0.1528]}, "method": {"name": "r²SCAN supercell at one k-point, searched from several starting structures in PBEsol, corrected for its size, and set against HSE06's band edges", "program": "VASP 6.6.1, with our DFT code for the band edges and the permittivity, and pydefect 0.10.1 for the correction"}, "notes": ["Only the nearest neighbours are listed, so longer bonds may be left out.", "The remaining notes are on the crystal's structure and ground state.", "The gap in r²SCAN is typically 20 to 30% too narrow, by our tests."], "caution": "Some of these results are doubtful; see the notes after them.", "values": {"stable_charges": null, "transition_levels": null, "formation_energy_with_fermi_level_at_valence_band_top_eV": null, "formation_energy_with_fermi_level_in_mid_gap_eV": null}, "structure": {"cell": {"a": 7.027, "b": 7.033, "c": 7.971, "alpha": 102.44, "beta": 95.27, "gamma": 90.71}, "sites": [["Na", "2i", 0.1579, 0.2444, 0.4459], ["Ca", "2i", 0.3572, 0.9049, 0.1441], ["Ca", "2i", 0.3588, 0.4159, 0.1528], ["H", "2i", 0.032, 0.1354, 0.1639], ["Si", "2i", 0.1536, 0.5466, 0.784], ["Si", "2i", 0.1637, 0.0989, 0.7797], ["Si", "2i", 0.3552, 0.7645, 0.5486], ["O", "2i", 0.0405, 0.9946, 0.1858], ["O", "2i", 0.0431, 0.3464, 0.1808], ["O", "2i", 0.1137, 0.3085, 0.7346], ["O", "2i", 0.2256, 0.5895, 0.6022], ["O", "2i", 0.2263, 0.9644, 0.5986], ["O", "2i", 0.3224, 0.6038, 0.9388], ["O", "2i", 0.3267, 0.1125, 0.936], ["O", "2i", 0.3746, 0.7132, 0.3458], ["O", "2i", 0.4461, 0.2028, 0.3296]], "relaxed_in": "r²SCAN", "starting_structure": "a measured one from the Crystallography Open Database"}, "ground_state": {"method": "r²SCAN", "program": "our DFT code", "energy_above_hull_meV_per_atom": 0, "magnetic_order": "none"}, "notes_on_the_results": {"notes": ["Charges from +3 to −1 were calculated, in a supercell of 96 atoms whose images lie 10.0 Å apart. There, at one mean-value k-point, away from Γ, VASP relaxed 17 defect structures with PBEsol, and then, with r²SCAN, the best at each charge that the defect held. A relaxation stops, often at its first step in the second functional, once it is predicted to gain under 4 meV more in the first or 8 meV in the second, and that gain is counted. One that runs out of steps may have up to 50 meV left. The size correction (after Kumagai and Oba) uses a static permittivity of 5.9 to 8.0 by axis. Of two sites it is on the one that is lowest at a charge of −1, by 0.06 eV in PBEsol. Its other charges were started only there, and on another site its levels may differ.", "The band edges are HSE06's, by our DFT code, 6.8 eV apart. Aligned by the mean electrostatic potential, HSE06's valence-band top lies 0.81 eV below r²SCAN's, and its conduction-band bottom 0.28 eV above r²SCAN's, whose gap is 5.66 eV with the supercell's settings. Unless it is said below, a deep level stays put while those edges move, so its depth changes by that edge's shift.", "The defect's levels aren't settled, since at a charge of +3 a run didn't finish or didn't settle.", "The study goes on without counting those runs of the defect, so none of the numbers below is settled. That leaves no calculated state at a charge of +3, though one there may be stable. It may lie far lower, so any formation energy below may be far too high, and any charge beyond those that were calculated is a guess. As the Fermi level rises through the gap, the defect's charge goes from 0 to −1. (0/−1) lies 2.04 eV above the valence-band top and 4.72 eV below the conduction-band bottom: its hole traps itself on a single O (one with 1 Ca, 1 Na and 1 Si neighbours). That comes from the closed shell's own orbital, counted from the band edge, which avoids the self-interaction that spreads such a carrier. This level moves with that edge, so HSE06's shift is no part of its depth. A missing state could only deepen the acceptor level.", "At a charge of −1, it has 6 O at 2.35 to 2.50 Å, where Ca had 6 O at 2.31 to 2.43 Å. At a charge of 0 the defect has the trapped hole. 84% of its orbital is on one O, with 11% on another O nearby. The first O's bond to Si, of 1.58 Å, lengthens by 0.08 Å, its bond to Ca, of 2.25 Å, lengthens by 0.23 Å, and its bond to Na, of 2.35 Å, lengthens by 0.15 Å.", "Formation energy, not settled: −0.23 eV with the Fermi level in mid-gap (1.11 eV at the valence-band top and −3.61 eV at the conduction-band bottom), under the conditions of growth that favour the defect most, with chemical potentials, counted from the elements at 0 K, of −2.60 eV for Na and −6.32 eV for Ca, in equilibrium with O₂ gas at 1000 K and 1 bar, solid Na₂Si₂O₅ from the Materials Project, solid NaSi₂O₄(OH)·H₂O from the Materials Project and solid Na₂SiO₂(OH)₂·4H₂O from the Materials Project. Under the conditions that favour it least, it costs 0.82 eV more. Where the energy is below zero, the defect would form until it had moved the Fermi level.", "At a charge of 0 the defect can capture an electron from the conduction-band bottom, which frees 4.72 eV. Its luminescence isn't settled, since its levels aren't, so these numbers are only for information. The atoms then move, by 2.1 amu^½ Å in mass-weighted distance, and give 1.36 eV to phonons, so the emission peaks at 3.36 eV. Of that relaxation, 0.41 eV is the correction for the cell's size, mostly for the ions' polarisation beyond it. The motion and its forces are only those within the cell. By the forces that set off that motion, the phonons' mean energy is 84 meV, and so the Huang–Rhys factor is 16. That makes the band 0.80 eV wide at half its height in the cold, and 0.83 eV at 300 K. The two states' parabolas cross 2.1 eV up, which is the classical barrier to capture without light. Any error in HSE06's gap passes into these energies.", "At a charge of +3 at least one starting structure didn't settle, or rearranged the whole cell, and is left out."], "on_the_method": {"known_error": "This sort of defect wasn't checked systematically, but donors' levels deeper than 0.1 eV were 0.4 eV from measured ones on average, and anion vacancies' 0.6 eV; formation energies were 0.5 eV off for Schottky and Frenkel pairs, nearly all in halides, and a like calculation of neutral oxygen vacancies was 0.8 eV off."}}, "run_times": {"this_property": ["Our DFT code, r²SCAN single point (32 atoms, 24 k-points): 13 s on 4 vCPUs (Intel Xeon 6975P-C).", "Our DFT code, HSE06 single point with band energies (32 atoms, 18 k-points, bands at 3 k-points): 2.7 min on 16 vCPUs (AMD EPYC).", "Our DFT code, r²SCAN single point with band energies (32 atoms, 48 k-points, bands at 4 k-points): 10 s on 16 vCPUs (AMD EPYC).", "Our DFT code, r²SCAN DFPT Γ-point phonons, permittivity and Born charges with their ground state (32 atoms, 24 k-points, further k-points of its own for the field's response): 69 s on 16 vCPUs (AMD EPYC).", "pydefect, finite-size charge corrections, 24 runs: 2 to 3 s each on 4 vCPUs, summing to 63 s.", "Its runs, timed or not, include those on the perfect crystal, and any on an element, but not those behind its hull of competing phases."]}}